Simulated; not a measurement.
{"formula": "Ru2GaSn", "space_group": "P4/mmm", "property": "optical response and colour of a metal", "method": {"name": "r²SCAN", "program": "dft", "known_error": "In our tests on 21 metals, its reflectance near 633 nm missed the measured one by 4 percentage points in the median, but by 19 to 28 in copper, TiN and AuAl₂, and in an earlier test by 38 in VN."}, "notes": ["The spectrum is that of independent particles, without local fields or spin–orbit coupling. The free electrons' damping isn't calculated, but taken as 0.1 eV. The transitions between bands are smeared by 0.1 eV, and their lifetimes, which would smooth peaks and dips, are left out.", "A reflectance is a flat surface's at normal incidence, and the colour is that of its mirror reflection in daylight. They and ε are means over polarisations. The film is free-standing and has that mean ε, and the sunlight is AM1.5G. The sphere is far smaller than the wavelength, and a value for a range is a mean over photon energy. The dip is the lowest clear local minimum from 390 to 750 nm, and its place is only rough.", "The lowest plasmon is taken as the first energy at which ε₁ rises through zero with an ε₂ under 2, or under 5 if that zero is sharp. The strongest peak of energy loss can lie far higher. Over 8 eV ε₁ often grazes zero, so the plasmon can be many eV wide, and another zero could have counted. Its energy hasn't been tested against measurement."], "structure": {"cell": {"a": 4.384, "c": 3.119}, "sites": [["Ru", "2e", 0, 0.5, 0.5], ["Ga", "1a", 0, 0, 0], ["Sn", "1c", 0.5, 0.5, 0]], "relaxed_in": "r²SCAN", "starting_structure": "a calculated one from the Alexandria database"}, "values": {"unscreened_plasma_energy_of_free_electrons_eV": 6.25, "polarisation_of_plasmon_and_onset": "none, as they are those of the mean ε", "lowest_plasmon_eV": 19.85, "interband_onset_eV": null, "reflectance_percent": {"450 nm": 44, "550 nm": 47, "633 nm": 41, "650 nm": 40}, "permittivity_at_633_nm": {"ε1": 9.2, "ε2": 13}, "dip_in_reflectance": {"wavelength_nm": 410, "reflectance_percent": 38}, "interband_ε2": {"0.5 eV": 19, "0.75 eV": 6.5, "1 eV": 3.5, "1.25 eV": 3.3, "1.5 eV": 4.7, "2 eV": 13, "3 eV": 11, "5 eV": 6.4}, "colour_CIELAB": {"L*": 74, "a*": -8, "b*": 2, "C*": 8}, "sunlight_absorbed_by_an_opaque_piece_percent": 45, "daylight_through_a_10_nm_film_percent": 26, "width_of_hyperbolic_range_eV": 0.0, "absorption_of_a_small_sphere_in_water_um2_per_um3": {"400 to 700 nm": 14, "700 to 1350 nm": 11}, "mean_interband_ε2_from_800_to_2500_nm": 5.8}, "ground_state": {"method": "r²SCAN", "program": "dft", "energy_above_hull_meV_per_atom": 39, "magnetic_order": "none"}, "notes_on_the_results": {"notes": ["The free electrons' plasma energy is 6.25 eV (6.2 across c and 6.3 along c). The mean ε₁ first rises through zero at 1.48 eV, but with an ε₂ of 5.7 that is too damped to count as a plasmon. The lowest zero that is sharp, or has little loss, is the plasmon at 19.85 eV.", "Up to 8 eV, the mean ε₂ of the transitions between bands has local peaks of 19 at 2.4 eV, 14 at 3.4 eV and 14 at 7.0 eV. It is already over 1 at 0.3 eV, the lowest energy that is looked at, so no onset is given. A clear window, in which it stays under 1 just above the plasmon, is looked for only where the plasmon lies under 5 eV.", "Between 0.5 and 5 eV, a small sphere of it in water absorbs with its most prominent peak at 1.39 eV, where its cross-section for each volume is 28 μm² per μm³ and ε is −3.5 + 5.3i for the polarisation that absorbs most. By 5 eV that cross-section has risen further, to 35. The sphere's plasmon needs ε₁ near −3.5 and a small ε₂.", "From 3.54 eV to 3.99 eV, ε₁ is negative for one polarisation and positive for another, and that is the widest of several such stretches. But to count as hyperbolic it has to be larger in size than ε₂ in both, and no such range is 0.05 eV wide. Within that stretch it comes nearest at 3.89 eV, where ε is −0.28 + 9.6i across c and 0.32 + 10i along c.", "The remaining notes are on the crystal's structure and ground state.", "Another structure of this formula, one built by analogy with a form of Ru₂GaGe, in space group Fm-3m, lies 18 meV per atom below the crystal."]}, "run_times": {"this_property": ["r²SCAN single point with independent-particle optics (4 atoms, 980 k-points, 490-point k-mesh for the optics, 59 bands, k·p interpolation between the k-points): 26 s on 4 vCPUs (Intel Xeon)."]}}